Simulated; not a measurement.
{"formula": "MnCo2NiGa4", "space_group": "R-3m", "property": "orbital make-up of the electronic states", "method": {"name": "r²SCAN, with Löwdin's projections of the states", "program": "our DFT code", "known_error": "In our tests on 61 crystals, our DFT code and VASP agreed within 0.05 eV on a centre and 1 point on a share nine times in ten, but another choice of orbitals often changes a share by 10 to 60% of itself, and typically moves a centre by 0.1 eV, or by 0.3 for an early metal's d and 0.7 for a metal's p."}, "notes": ["Our DFT code projects the states on free atoms' orbitals, made orthogonal by Löwdin's method, and our own script averages over energy, so counts and shares are approximate.", "A shell's centre is the mean energy of the middle 80% of its filled states, over all its element's atoms, and its marks are the means around their 10% and 90% points. Its count includes its share of the bonds, so a formally empty shell has one too.", "Energies are from the Fermi level, and states are counted down to −12 eV, or −17 for Ga 4s and Ga 4p. A shell may have gaps between its marks, so its centre is a mean and needn't be a level. Weight in a distant band can pull a mark far out, and the centre too.", "Densities of states are of both spins, and are converged to about 5%, except beside narrow peaks and in dips. Those at the Fermi level are averaged over about 0.1 eV, so beside a steep edge they take in its tail.", "The rest of the states lies in shells that aren't named, such as most elements' outer s, or in no orbital, as between the atoms. Most metals' empty p shells aren't projected on, so their neighbours' counts and shares take in part of that weight.", "The remaining notes are on the crystal's structure and ground state.", "r²SCAN puts the magnetic metals Cr, Fe and Co too low in energy beside many of their compounds, so one that has been made can seem unstable, most of all where that element is among its competing phases.", "A non-collinear magnetic order, of which none was calculated, may be lower.", "r²SCAN can give a metal moments that are too large, or that the real one lacks, and can choose the wrong order."], "values": {"filled_shells": {"Mn 3d": {"electrons_per_atom": 5.7, "centre_eV": -3.13, "lower_mark_eV": -5.1, "upper_mark_eV": -1.2}, "Co 3d": {"electrons_per_atom": 8.0, "centre_eV": -2.02, "lower_mark_eV": -4.0, "upper_mark_eV": -0.8}, "Ni 3d": {"electrons_per_atom": 8.9, "centre_eV": -2.49, "lower_mark_eV": -4.2, "upper_mark_eV": -1.3}, "Ga 4s": {"electrons_per_atom": 1.1, "centre_eV": -7.87, "lower_mark_eV": -10.9, "upper_mark_eV": -4.1}, "Ga 4p": {"electrons_per_atom": 2.4, "centre_eV": -4.66, "lower_mark_eV": -9.2, "upper_mark_eV": -1.4}}, "states_at_the_fermi_level_per_eV_per_atom": 0.3, "mean_states_per_eV_per_atom_in_ranges_from_the_fermi_level": {"−1.5 to 0 eV": 0.75, "−0.3 to 0 eV": 0.3, "0 to 0.3 eV": 0.57, "0 to 1.5 eV": 0.51}, "shares_at_the_fermi_level_percent": {"Co 3d": 40, "Ga 4p": 26, "Mn 3d": 12, "Ni 3d": 10, "Ga 4s": 6, "the rest": 6}, "states_at_the_fermi_level_per_eV_per_atom_of_its_element": {"Mn 3d": 0.28, "Co 3d": 0.48, "Ni 3d": 0.24, "Ga 4s": 0.033, "Ga 4p": 0.15}}, "structure": {"cell": {"a": 4.11, "c": 20.354}, "sites": [["Mn", "3a", 0, 0, 0], ["Co", "6c", 0, 0, 0.2516], ["Ni", "3b", 0, 0, 0.5], ["Ga", "6c", 0, 0, 0.1282], ["Ga", "6c", 0, 0, 0.3792]], "relaxed_in": "r²SCAN", "starting_structure": "a calculated one from the Alexandria database"}, "ground_state": {"method": "r²SCAN", "program": "our DFT code", "energy_above_hull_meV_per_atom": 102, "magnetic_order": "ferromagnetic"}, "notes_on_the_results": {"notes": ["Within 1.5 eV of the Fermi level the density of states, per eV and atom and averaged over about 0.1 eV, is highest (1.59) at −1.10 eV. It stays above half of that from −1.33 to −0.78 eV. Within 1.5 eV of the Fermi level it is lowest (0.29) at −0.05 eV."]}, "run_times": {"this_property": ["Our DFT code, r²SCAN single point with density of states (8 atoms, 10×10×10 k-mesh, 19×19×19 k-mesh for the density of states, spin-polarised): 1.8 min on 16 vCPUs (Intel Xeon)."]}}